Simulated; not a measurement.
{"formula": "CaIr3Ga4", "space_group": "P4/mmm", "property": "orbital make-up of the electronic states", "method": {"name": "r²SCAN, with Löwdin's projections of the states", "program": "our DFT code", "known_error": "In our tests on 61 crystals, our DFT code and VASP agreed within 0.05 eV on a centre and 1 point on a share nine times in ten, but another choice of orbitals often changes a share by 10 to 60% of itself, and typically moves a centre by 0.1 eV, or by 0.3 for an early metal's d and 0.7 for a metal's p."}, "notes": ["Our DFT code projects the states on free atoms' orbitals, made orthogonal by Löwdin's method, and our own script averages over energy, so counts and shares are approximate.", "A shell's centre is the mean energy of the middle 80% of its filled states, over all its element's atoms, and its marks are the means around their 10% and 90% points. Its count includes its share of the bonds, so a formally empty shell has one too.", "Energies are from the Fermi level, and states are counted down to −12 eV, or −17 for Ga 4s and Ga 4p. A shell may have gaps between its marks, so its centre is a mean and needn't be a level. Weight in a distant band can pull a mark far out, and the centre too.", "Densities of states are of both spins, and are converged to about 5%, except beside narrow peaks and in dips. Those at the Fermi level are averaged over about 0.1 eV, so beside a steep edge they take in its tail.", "The rest of the states lies in shells that aren't named, such as most elements' outer s, or in no orbital, as between the atoms. Most metals' empty p shells aren't projected on, so their neighbours' counts and shares take in part of that weight.", "The empty d shell of Ca is projected on for the shares, and not for the counts.", "The d shell of Ca is wide enough to take in part of the neighbours' states, so its weight at the Fermi level can be too high.", "These states are calculated without spin–orbit coupling, which would split Ir 5d."], "values": {"filled_shells": {"Ir 5d": {"electrons_per_atom": 8.2, "centre_eV": -2.89, "lower_mark_eV": -4.9, "upper_mark_eV": -1.2}, "Ga 4s": {"electrons_per_atom": 1.1, "centre_eV": -6.99, "lower_mark_eV": -9.6, "upper_mark_eV": -2.9}, "Ga 4p": {"electrons_per_atom": 2.1, "centre_eV": -3.98, "lower_mark_eV": -8.1, "upper_mark_eV": -0.8}}, "states_at_the_fermi_level_per_eV_per_atom": 0.44, "mean_states_per_eV_per_atom_in_ranges_from_the_fermi_level": {"−1.5 to 0 eV": 0.42, "−0.3 to 0 eV": 0.43, "0 to 0.3 eV": 0.4, "0 to 1.5 eV": 0.45}, "shares_at_the_fermi_level_percent": {"Ir 5d": 47, "Ga 4p": 35, "Ga 4s": 4, "Ca 3d": 4, "the rest": 9}, "states_at_the_fermi_level_per_eV_per_atom_of_its_element": {"Ca 3d": 0.15, "Ir 5d": 0.55, "Ga 4s": 0.038, "Ga 4p": 0.31}}, "structure": {"cell": {"a": 4.167, "c": 8.225}, "sites": [["Ca", "1a", 0, 0, 0], ["Ir", "1b", 0, 0, 0.5], ["Ir", "2h", 0.5, 0.5, 0.1495], ["Ga", "4i", 0, 0.5, 0.3226]], "relaxed_in": "r²SCAN", "starting_structure": "a calculated one from the Alexandria database"}, "ground_state": {"method": "r²SCAN", "program": "our DFT code", "energy_above_hull_meV_per_atom": 72, "magnetic_order": "none"}, "notes_on_the_results": {"notes": ["Within 1.5 eV of the Fermi level the density of states, per eV and atom and averaged over about 0.1 eV, is highest (0.81) at the lower end of that range. Within 1.5 eV of the Fermi level it is lowest (0.33) at −1.25 eV."]}, "run_times": {"this_property": ["Our DFT code, r²SCAN single point with density of states, 2 runs (8 atoms, 405 k-points, 2,048-point k-mesh for the density of states): 14 to 19 s each on 16 vCPUs (AMD EPYC).", "Of these, the runs added for the analysis of the shells (methods run: r²SCAN) used 5.1 vCPU-minutes.", "Of these, the runs added for the analysis of the Fermi level (methods run: r²SCAN) used 3.7 vCPU-minutes.", "A calculation may also rest on runs that weren't added for it."]}}